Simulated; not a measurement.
{"formula": "InGa3Se4", "space_group": "P6_3mc", "property": "point defect", "of": {"defect": "Ga vacancy", "site": ["Ga", "2a", 0, 0, 0.08]}, "method": {"name": "r²SCAN+rVV10 supercell at one k-point, searched from several starting structures in PBEsol, corrected for its size, and set against HSE06's band edges", "program": "VASP 6.6.1, with our DFT code for the band edges and the permittivity, and pydefect 0.10.1 for the correction"}, "notes": ["Charges from +3 to −1 were calculated, in a supercell of 144 atoms whose images lie 11.4 Å apart. There, at one mean-value k-point, away from Γ, VASP relaxed 13 defect structures with PBEsol, and then, with r²SCAN+rVV10, the best at each charge that the defect held. A relaxation stops, often at its first step in the second functional, once it is predicted to gain under 4 meV more in the first or 8 meV in the second, and that gain is counted. One that runs out of steps may have up to 50 meV left. The size correction (after Kumagai and Oba) uses a static permittivity taken as 6.5 to 10.6 by axis. In our DFT code's perturbation theory with r²SCAN a polar vibration is too near zero in frequency to fix the permittivity, and that vibration is taken as real and very soft. Of three sites it is on the one that is lowest at a charge of +1, by 0.47 and 0.49 eV in PBEsol. Its other charges were started only there, and on another site its levels may differ.", "Only the nearest neighbours are listed, so longer bonds may be left out.", "The remaining notes are on the crystal's structure and ground state.", "The gap in r²SCAN+rVV10 is typically 20 to 30% too narrow, by our tests."], "structure": {"cell": {"a": 3.814, "c": 32.636}, "sites": [["In", "2a", 0, 0, 0], ["Ga", "2a", 0, 0, 0.08], ["Ga", "2b", "1/3", "2/3", 0.249], ["Ga", "2b", "1/3", "2/3", 0.3236], ["Se", "2a", 0, 0, 0.2143], ["Se", "2a", 0, 0, 0.3581], ["Se", "2b", "1/3", "2/3", 0.4577], ["Se", "2b", "1/3", "2/3", 0.6148]], "relaxed_in": "r²SCAN+rVV10", "starting_structure": "a calculated one, made by putting other elements into a structure from the Materials Project or the Crystallography Open Database and relaxing it with the learned potential PET-OMat"}, "values": {"host_band_gap_eV": 1.55, "stable_charges": [0, -1], "transition_levels": [{"charges": "0/-1", "above_valence_band_eV": 0.06, "below_conduction_band_eV": 1.49, "kind": "shallow acceptor"}], "formation_energy_with_fermi_level_at_valence_band_top_eV": {"0": 1.67, "-1": 1.73}, "formation_energy_with_fermi_level_in_mid_gap_eV": 0.96, "growth_for_these_energies": {"favours_the_defect": "most", "chemical_potentials_from_elements_at_0_K_eV": {"Ga": -0.54}, "in_equilibrium_with": ["the phases into which the crystal would decompose, in its place", "solid GaSe from the Materials Project", "solid InSe from the Materials Project", "solid InGaSe₃ from the Materials Project"]}, "opposite_growth": {"chemical_potentials_from_elements_at_0_K_eV": {"Ga": -0.04}, "in_equilibrium_with": ["the phases into which the crystal would decompose, in its place", "elemental In", "solid GaSe from the Materials Project", "solid InSe from the Materials Project"], "adds_to_formation_energy_eV": 0.5}}, "ground_state": {"method": "r²SCAN+rVV10", "program": "our DFT code", "energy_above_hull_meV_per_atom": 19, "magnetic_order": "none"}, "notes_on_the_results": {"notes": ["Aligned by the mean electrostatic potential, HSE06's valence-band top lies 0.18 eV below r²SCAN+rVV10's, and its conduction-band bottom 0.24 eV above r²SCAN+rVV10's, whose gap is 1.12 eV with the supercell's settings. Unless it is said below, a deep level stays put while those edges move, so its depth changes by that edge's shift.", "The level (0/−1) is shallow: no deeper state of its hole was found by a search that began in PBEsol, and a hydrogen-like model with a calculated band mass of 0.33 free-electron masses binds it by roughly 0.056 eV.", "At a charge of −1, one In atom nearby moves 1.2 Å towards the site, and then has 6 Se at 2.80 to 3.03 Å.", "These energies put the crystal 19 meV per atom above its competing phases of other formulas, which is within the functional's error, so it is taken as level with them, which narrows the chemical potentials' range or fixes them."], "on_the_method": {"known_error": "This sort of defect wasn't checked systematically, but donors' levels deeper than 0.1 eV were 0.4 eV from measured ones on average, and anion vacancies' 0.6 eV; formation energies were 0.5 eV off for Schottky and Frenkel pairs, nearly all in halides, and a like calculation of neutral oxygen vacancies was 0.8 eV off."}}, "run_times": {"this_property": ["Our DFT code, r²SCAN single point, 2 runs (16 atoms): 16 s (36 k-points) and 46 s (200 k-points) on 4 vCPUs (AMD EPYC).", "Our DFT code, r²SCAN single point with band energies (16 atoms, 36 k-points, bands at 42 k-points): 21 s on 16 vCPUs (AMD EPYC).", "Our DFT code, r²SCAN single point with band energies (16 atoms, 36 k-points, bands at 3 k-points): 16 s on 4 vCPUs (AMD EPYC).", "Our DFT code, HSE06 single point with band energies (16 atoms, 49 k-points, bands at 2 k-points): 2.1 min on 16 vCPUs (Intel Xeon).", "Our DFT code, r²SCAN single point with band energies (16 atoms, 64 k-points, bands at 4 k-points): 37 s on 4 vCPUs (Intel Xeon).", "Our DFT code, r²SCAN DFPT Γ-point phonons, permittivity and Born charges with their ground state (16 atoms, 64 k-points, 128-point k-mesh for the density and further k-points of its own for the field's response): 3.9 min on 16 vCPUs (Intel Xeon).", "pydefect, finite-size charge corrections, 12 runs: 2 to 4 s each on 4 vCPUs (Intel Xeon), summing to 37 s.", "Its runs, timed or not, include those on the perfect crystal, and any on an element, but not those behind its hull of competing phases."]}}